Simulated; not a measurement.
{"formula": "LiErP4O12", "space_group": "C2/c", "property": "electric field gradients and quadrupole couplings", "method": {"name": "r²SCAN", "program": "our DFT code", "known_error": "In our tests on 74 crystals, 83 quadrupole couplings of various elements lay typically 10% from the measured ones, and within 25% four times in five, though small ones can be far off."}, "notes": ["The gradients are for atoms at rest. Vzz is the tensor's principal value of largest size. A coupling is the size of eQVzz/h, for the isotope's tabulated quadrupole moment Q (Stone, IAEA, INDC(NDS)-0833, 2021). A site's number counts its element's sites in the structure's order.", "Any hyperfine field from the 4f moments of Er is left out.", "The remaining notes are on the crystal's structure and ground state.", "Er is calculated as trivalent, with its 4f electrons held in the core, so their moment and levels are left out. Its PAW file is pslibrary's, regenerated with an added f projector that was set by agreement with VASP.", "The gap in r²SCAN is usually too narrow, but the 4f levels that are left out, above all Pr's and Tb's, can really lie inside a wide gap, and make the real one narrower still."], "caution": "Some of these results are doubtful; see the notes after them.", "structure": {"cell": {"a": 16.163, "b": 7.006, "c": 9.51, "beta": 125.93}, "sites": [["Li", "4e", 0, 0.2075, 0.25], ["Er", "4e", 0, 0.7039, 0.25], ["P", "8f", 0.1368, 0.051, 0.6155], ["P", "8f", 0.1453, 0.352, 0.1933], ["O", "8f", 0.0645, 0.0023, 0.4265], ["O", "8f", 0.0687, 0.4198, 0.2215], ["O", "8f", 0.1122, 0.2156, 0.6838], ["O", "8f", 0.1274, 0.3831, 0.0229], ["O", "8f", 0.1554, 0.1274, 0.2341], ["O", "8f", 0.2454, 0.076, 0.6494]], "relaxed_in": "r²SCAN", "starting_structure": "a calculated one from the Materials Project"}, "values": {"sites": {"Li": {"Vzz_1e21_V_per_m2": -0.181, "asymmetry": 0.31, "Vzz_axis": "along b", "isotope": "7Li", "quadrupole_coupling_size_MHz": 0.175, "highest_NQR_line_MHz": 0.089}, "Er": {"Vzz_1e21_V_per_m2": null}, "P1": {"Vzz_1e21_V_per_m2": -6.83, "asymmetry": 0.65}, "P2": {"Vzz_1e21_V_per_m2": -7.17, "asymmetry": 0.64}, "O1": {"Vzz_1e21_V_per_m2": 8.8, "asymmetry": 0.32, "isotope": "17O", "quadrupole_coupling_size_MHz": 5.45, "highest_NQR_line_MHz": 1.6}, "O2": {"Vzz_1e21_V_per_m2": 8.71, "asymmetry": 0.18, "isotope": "17O", "quadrupole_coupling_size_MHz": 5.39, "highest_NQR_line_MHz": 1.61}, "O3": {"Vzz_1e21_V_per_m2": 8.75, "asymmetry": 0.05, "isotope": "17O", "quadrupole_coupling_size_MHz": 5.42, "highest_NQR_line_MHz": 1.62}, "O4": {"Vzz_1e21_V_per_m2": 8.23, "asymmetry": 0.26, "isotope": "17O", "quadrupole_coupling_size_MHz": 5.09, "highest_NQR_line_MHz": 1.51}, "O5": {"Vzz_1e21_V_per_m2": 13.0, "asymmetry": 0.37, "isotope": "17O", "quadrupole_coupling_size_MHz": 8.07, "highest_NQR_line_MHz": 2.36}, "O6": {"Vzz_1e21_V_per_m2": 13.8, "asymmetry": 0.31, "isotope": "17O", "quadrupole_coupling_size_MHz": 8.53, "highest_NQR_line_MHz": 2.51}}}, "ground_state": {"method": "r²SCAN", "program": "our DFT code", "energy_above_hull_meV_per_atom": 0, "magnetic_order_without_4f_moments": "none"}, "notes_on_the_results": {"notes": ["In 10²¹ V/m², Vzz comes out as +7.47 (asymmetry 0.81) at Er. That isn't given as a value, since the 4f electrons are frozen as a round shell, which leaves out their own gradient.", "Where the asymmetry is near 1, Vzz's sign and axis say little.", "The remaining notes are on the crystal's structure and ground state.", "Learned potentials relaxed some other structures of this formula and put them higher, and DFT didn't calculate them, so one may still be lower."]}, "run_times": {"this_property": ["Our DFT code, r²SCAN single point with electric field gradients (36 atoms, 96 k-points): 15 s on 16 vCPUs (AMD EPYC)."]}}